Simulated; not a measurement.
{"material": "amorphous Zr₅₇Hf₃₁Sr₁₂ oxide", "family": "amorphous high-κ oxides", "design": {"base": "Zr", "second": "Hf", "second_percent": 31, "third": "Sr", "third_percent": 12, "fourth": null, "fourth_percent": 0, "nitrogen": 0}, "nominal_atomic_percent": {"Hf": 10.76, "O": 65.28, "Sr": 4.17, "Zr": 19.79}, "method": "One cell of this glass, which learned potentials quenched from the melt and DFT then relaxed. One cell's values scatter about the glass's. Springs kept the hot anions from pairing. So fast a quench leaves more disorder than a real glass has, and the composition may really crystallise or unmix. VASP then calculated the cells in r²SCAN+rVV10 at one k-point, without spin. A cell counts as relaxed if no force is over 0.15 eV/Å. A learned potential proposes how the ions follow a strain or a field, and directions in which it slides are pinned. That can leave one cell's modulus a fifth too high. The moduli are Voigt's averages, an upper bound. Neighbours are counted within 1.32 times the cation's usual distance to its three nearest anions, and their means are over the cations. The mean bond length averages each kind of bond's median. The formation energy is from the elements' crystals and molecules, whose runs had their own cutoff and k-meshes, with no correction. The electrons' responses are plain r²SCAN's. The spectrum is of independent electrons on a finer mesh, with the empty bands raised by HSE06's shift. Tauc's line is fitted where α is 30,000 to 200,000 per cm, and no gap is given where it ends well below the cells' lowest transitions. The index is at 633 nm, from ε∞ in a finite field, with that spectrum's dispersion.", "check_against_measurements": {"summary": "Against measurements on dense films and bulk glasses of oxides and oxynitrides, this method's mean error, and its root-mean-square error in a change, were: density 1% low and 5% (45 cases); Young's modulus 18% low and 21% (29 cases); index 1% high and 3% (34 cases); dielectric constant κ 3% low and 37% (76 cases); Tauc gap 13% low and 23% (31 cases, and 1 with no value). Over amorphous materials of all sorts, they were 1% high and 2% for 50 bond lengths, and 1% high and 13% for 53 coordination numbers. No formation energy or thermal conductivity was compared.", "properties": {"density": {"bar": "met", "least_change_taken_as_resolved": "12%"}, "Young's modulus": {"bar": "missed, with an error in a change of 21% (23% among films), against a bar of 11% and 64% for predicting no change", "least_change_taken_as_resolved": "26%"}, "refractive index": {"bar": "missed, with an error in a change of 4.1% among films, against a bar of 3.5% and 19% for predicting no change", "least_change_taken_as_resolved": "7%"}, "dielectric constant κ": {"bar": "missed, with an error in a change of 37% (45% among films), against a bar of 15% and 90% for predicting no change", "least_change_taken_as_resolved": "57%"}, "Tauc gap": {"bar": "missed, with an error in a change of 23%, against a bar of 9% and 39% for predicting no change", "least_change_taken_as_resolved": "26%"}, "mean bond length": {"bar": "missed, with an error in a change of 2.7% among films, against a bar of 2% and 22% for predicting no change", "least_change_taken_as_resolved": "4%"}, "mean coordination number": {"bar": "missed, with an error in a change of 13% (15% among films), against a bar of 10% and 69% for predicting no change", "least_change_taken_as_resolved": "17%"}}}, "known_limit": "In the comparison with measurements, five of nine films with much La or Zr had a calculated κ of 1.6 to 1.8 times the measured one, though two of LaLuO₃ had a third too little. So a rise in κ that comes from adding either may not be real.", "atoms_in_the_cell": {"Hf": 10, "O": 65, "Sr": 5, "Zr": 20}, "density_g_per_cm3": 6.263, "youngs_modulus_gpa": 113.144, "mean_coordination": 6.229, "mean_bond_length_angstrom": 2.189, "formation_energy_ev_per_atom": -3.648, "static_dielectric_constant": 20.268, "refractive_index": 2.068, "tauc_gap_ev": 5.4, "bulk_modulus_gpa": 118.912, "shear_modulus_gpa": 42.173, "electronic_dielectric_constant": 4.143, "hse06_gap_between_levels_at_gamma_ev": 5.306, "failures": [], "structure_from_the_learned_potential": {"cubic_cell_side_angstrom": 11.075, "positions_angstrom": {"Hf": [[4.038, 1.265, 7.851], [8.967, 8.716, 6.335], [0.456, 6.33, 6.457], [8.725, 4.623, 7.012], [7.622, 3.06, 4.054], [10.833, 3.519, 4.127], [10.545, 0.322, 4.104], [2.303, 1.687, 5.034], [2.906, 5.211, 3.574], [2.448, 10.563, 2.714]], "O": [[0.823, 1.036, 2.646], [4.849, 0.023, 6.501], [0.744, 3.442, 10.303], [0.3, 1.935, 5.336], [10.135, 6.056, 8.047], [3.111, 0.055, 0.918], [5.966, 6.374, 10.376], [4.795, 5.412, 7.468], [7.369, 4.758, 8.493], [3.019, 8.812, 6.415], [5.254, 2.897, 8.118], [7.026, 1.477, 2.871], [8.237, 6.799, 6.532], [4.251, 4.512, 2.195], [6.028, 6.872, 3.144], [6.627, 8.956, 8.723], [10.68, 4.612, 5.892], [1.876, 3.606, 4.091], [1.378, 10.675, 4.65], [7.819, 6.868, 1.326], [9.43, 2.0, 3.731], [6.889, 0.747, 8.534], [9.526, 10.33, 2.69], [4.403, 5.384, 4.988], [3.58, 5.369, 10.169], [8.317, 10.222, 10.801], [7.355, 10.041, 6.285], [11.015, 8.262, 6.105], [4.354, 6.954, 1.242], [2.371, 8.554, 10.777], [0.541, 0.355, 10.747], [3.539, 1.048, 3.637], [9.617, 0.702, 8.581], [9.404, 1.74, 0.732], [5.257, 9.089, 0.087], [4.203, 7.79, 8.345], [1.994, 6.395, 5.041], [6.487, 0.933, 0.322], [0.819, 6.049, 10.731], [10.839, 3.848, 2.038], [7.05, 9.629, 2.258], [7.039, 4.699, 5.527], [2.233, 0.622, 6.838], [5.855, 3.809, 11.058], [2.727, 1.449, 9.347], [3.401, 2.756, 6.327], [9.831, 10.668, 5.861], [5.456, 7.812, 5.905], [4.124, 9.502, 3.195], [2.311, 2.861, 1.119], [10.361, 8.532, 0.027], [4.357, 10.554, 9.025], [9.758, 3.514, 8.401], [5.871, 2.469, 4.892], [9.095, 4.877, 10.929], [8.323, 2.561, 6.22], [1.257, 9.049, 2.341], [1.903, 5.98, 1.995], [0.992, 10.018, 8.603], [7.264, 4.295, 2.353], [10.267, 6.908, 2.257], [1.939, 6.152, 7.659], [9.339, 9.003, 8.269], [9.143, 4.62, 3.903], [8.337, 8.013, 4.29]], "Sr": [[4.647, 2.114, 1.525], [8.113, 7.241, 9.651], [7.938, 2.647, 10.009], [0.582, 1.96, 8.194], [5.744, 0.014, 4.333]], "Zr": [[8.78, 8.375, 2.381], [1.389, 9.79, 6.582], [6.769, 6.661, 4.983], [4.1, 7.533, 10.31], [10.18, 10.097, 9.738], [8.291, 0.706, 7.113], [5.874, 5.45, 1.3], [8.101, 0.456, 1.528], [0.835, 7.686, 1.011], [5.443, 4.706, 9.274], [6.387, 10.492, 10.048], [5.275, 9.308, 7.327], [5.35, 8.51, 2.068], [2.219, 4.689, 0.399], [10.593, 4.915, 9.661], [3.546, 6.745, 6.553], [5.152, 3.803, 6.178], [2.443, 10.679, 10.171], [0.419, 2.048, 0.908], [9.182, 5.199, 1.895]]}}, "structure_relaxed_by_dft": {"cubic_cell_side_angstrom": 11.049, "positions_angstrom": {"Hf": [[4.057, 1.26, 7.836], [8.968, 8.702, 6.29], [0.46, 6.329, 6.451], [8.722, 4.617, 6.988], [7.597, 3.051, 4.043], [10.807, 3.508, 4.127], [10.522, 0.328, 4.106], [2.307, 1.689, 5.029], [2.891, 5.211, 3.582], [2.45, 10.53, 2.732]], "O": [[0.822, 1.031, 2.653], [4.837, 0.02, 6.467], [0.761, 3.417, 10.29], [0.299, 1.922, 5.334], [10.127, 6.039, 8.043], [3.083, 0.046, 0.925], [5.933, 6.36, 10.36], [4.775, 5.402, 7.454], [7.357, 4.775, 8.46], [3.044, 8.807, 6.381], [5.26, 2.902, 8.108], [6.974, 1.493, 2.846], [8.283, 6.77, 6.483], [4.179, 4.507, 2.142], [5.975, 6.824, 3.12], [6.648, 8.931, 8.7], [10.673, 4.605, 5.879], [1.874, 3.598, 4.095], [1.385, 10.658, 4.646], [7.783, 6.86, 1.32], [9.392, 1.993, 3.731], [6.816, 0.737, 8.49], [9.49, 10.352, 2.686], [4.386, 5.353, 4.972], [3.557, 5.344, 10.126], [8.289, 10.222, 10.771], [7.341, 10.016, 6.262], [11.006, 8.259, 6.086], [4.302, 6.936, 1.227], [2.322, 8.526, 10.75], [0.525, 0.346, 10.721], [3.548, 1.04, 3.638], [9.556, 0.684, 8.594], [9.367, 1.763, 0.714], [5.203, 9.057, 0.063], [4.221, 7.774, 8.31], [1.979, 6.396, 5.025], [6.457, 0.94, 0.299], [0.834, 6.039, 10.714], [10.805, 3.835, 2.047], [7.042, 9.613, 2.205], [7.035, 4.695, 5.5], [2.244, 0.621, 6.832], [5.826, 3.789, 11.034], [2.74, 1.455, 9.333], [3.417, 2.746, 6.321], [9.811, 10.653, 5.864], [5.496, 7.785, 5.87], [4.129, 9.475, 3.174], [2.296, 2.838, 1.15], [10.247, 8.551, 0.201], [4.344, 10.522, 8.996], [9.741, 3.497, 8.388], [5.883, 2.431, 4.921], [9.065, 4.872, 10.904], [8.325, 2.566, 6.214], [1.238, 9.019, 2.382], [1.869, 5.974, 2.019], [0.99, 10.0, 8.591], [7.227, 4.287, 2.357], [10.243, 6.864, 2.283], [1.954, 6.182, 7.646], [9.35, 8.947, 8.254], [9.113, 4.619, 3.912], [8.347, 8.026, 4.234]], "Sr": [[4.629, 2.096, 1.525], [8.081, 7.173, 9.592], [7.905, 2.641, 9.965], [0.563, 1.924, 8.184], [5.749, 11.04, 4.316]], "Zr": [[8.833, 8.387, 2.257], [1.404, 9.773, 6.575], [6.824, 6.657, 4.92], [4.045, 7.498, 10.267], [10.133, 10.061, 9.736], [8.253, 0.705, 7.094], [5.834, 5.437, 1.289], [8.071, 0.475, 1.521], [0.845, 7.651, 1.045], [5.421, 4.692, 9.251], [6.343, 10.451, 10.029], [5.3, 9.284, 7.288], [5.352, 8.479, 2.042], [2.236, 4.667, 0.43], [10.582, 4.894, 9.654], [3.557, 6.743, 6.519], [5.159, 3.803, 6.17], [2.439, 10.652, 10.139], [0.408, 2.037, 0.906], [9.141, 5.185, 1.901]]}}, "run_times": ["melt and quench on the learned potential PET-MAD-S 1.6 (with VASP's single points, to correct its pressure), 6 runs (100 to 101 atoms): 5,103 to 11,406 s each on 4 vCPUs (AMD EPYC).", "r²SCAN+rVV10 relaxation in VASP, 6 runs (100 to 101 atoms): 336 to 1,282 s each on 16 vCPUs (AMD EPYC).", "r²SCAN response to a field in VASP, 4 runs (100 to 101 atoms): 1,116 to 3,236 s each on 16 vCPUs (AMD EPYC, Intel Xeon).", "r²SCAN+rVV10 force constants in VASP, 4 runs (100 to 101 atoms): 520 to 1,169 s each on 16 vCPUs (AMD EPYC, Intel Xeon).", "r²SCAN+rVV10 elastic constants in VASP, 6 runs (100 to 101 atoms): 940 to 1,561 s each on 16 vCPUs (AMD EPYC).", "HSE06 levels in VASP, 4 runs (100 to 101 atoms): 239 to 316 s each on 16 vCPUs (AMD EPYC).", "r²SCAN optical spectrum in VASP, 4 runs (100 to 101 atoms): 632 to 1,323 s each on 16 vCPUs (AMD EPYC)."]}